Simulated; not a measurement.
{"formula": "Pb5Ge3O11", "space_group": "P3", "property": "the elastic constants, and the bulk, shear and Young's moduli", "method": {"name": "small strains, starting from the crystal as relaxed in rVV10", "program": "VASP 6.6.1", "run_in": "rVV10", "as_run": ["VASP strained the relaxed crystal, in rVV10."], "in_general": "The cell is strained slightly along each independent direction, its atoms are relaxed, and the elastic constants are read from the stresses, in the ground state's own method and magnetic order. The moduli are Hill's means for a dense polycrystal at 0 K. They say how a perfect crystal gives at first, and nothing of when it yields or breaks. Our DFT code, VASP or ABINIT gives the forces and stresses, and our own scripts fit the constants to them. Outside our DFT code they also relax the atoms, and they correct VASP's stress for its cutoff."}, "notes": ["VASP strained the relaxed crystal, in rVV10."], "values": {"bulk_modulus_in_GPa": 42, "shear_modulus_in_GPa": 23, "Young's_modulus_in_GPa": 58}, "structure": {"cell": {"a": 10.349, "c": 10.835}, "sites": [["Pb", "1a", 0, 0, 0], ["Pb", "1a", 0, 0, 0.329], ["Pb", "1a", 0, 0, 0.6572], ["Pb", "1b", "1/3", "2/3", 0.3263], ["Pb", "1b", "1/3", "2/3", 0.6641], ["Pb", "1b", "1/3", "2/3", 0.9923], ["Pb", "3d", 0.3962, 0.0689, 0.5107], ["Pb", "3d", 0.4089, 0.0808, 0.1494], ["Pb", "3d", 0.413, 0.3369, 0.8407], ["Ge", "3d", 0.0551, 0.7118, 0.1735], ["Ge", "3d", 0.0484, 0.3244, 0.8332], ["Ge", "3d", 0.0577, 0.705, 0.4784], ["O", "3d", 0.0199, 0.6133, 0.3243], ["O", "3d", 0.0796, 0.8374, 0.8608], ["O", "3d", 0.1496, 0.524, 0.8294], ["O", "3d", 0.1759, 0.4303, 0.1639], ["O", "3d", 0.1794, 0.1573, 0.4906], ["O", "3d", 0.1916, 0.1458, 0.1663], ["O", "3d", 0.1919, 0.4512, 0.4843], ["O", "3d", 0.2952, 0.0581, 0.6971], ["O", "3d", 0.3546, 0.0961, 0.9485], ["O", "3d", 0.4335, 0.4215, 0.0614], ["O", "3d", 0.4392, 0.4234, 0.591]], "relaxed_in": "rVV10", "starting_structure": "a measured one from the Crystallography Open Database"}, "notes_on_the_results": {"notes": ["Elastic constants in GPa (atoms relaxed under strains of about 1%, x along a and y in the plane of a and b): C₁₁ = 70.3, C₁₂ = 27.7, C₁₃ = 22.0, C₃₃ = 95.3, C₄₄ = 19.9, C₁₄ = −0.2, C₁₅ = −1.3.", "A polycrystal, by Hill's mean: bulk modulus 41.9 GPa, shear modulus 22.7 GPa, Young's modulus 57.6 GPa, Poisson's ratio 0.27."]}, "run_times": {"this_calculation": ["The learned potential PET-OMat, finite-difference Hessian to precondition DFT's relaxation, 5 runs (57 atoms): 22 to 85 s each on 4 vCPUs (Intel Xeon), summing to 5.8 min.", "VASP, rVV10 relaxation in a fixed cell for the elastic constants, 5 runs (57 atoms, 18 k-points): from 27 min (2 steps) to 2.1 h (8 steps) on 32 vCPUs, summing to 6.1 h.", "Together these used 195 vCPU-hours."]}}